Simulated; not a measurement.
{"formula": "Ag2HgGeS4", "space_group": "I-42m", "property": "point defect", "of": {"defect": "S vacancy"}, "method": {"name": "r²SCAN supercell at one k-point, searched from several starting structures in PBEsol, corrected for its size, and set against HSE06's band edges", "program": "VASP 6.6.1, with our DFT code for the band edges and the permittivity, and pydefect 0.10.1 for the correction", "known_error": "Seven anion vacancies' levels were 0.6 eV from measured ones on average; formation energies were 0.5 eV off for Schottky and Frenkel pairs, nearly all in halides, and a like calculation of neutral oxygen vacancies was 0.8 eV off."}, "notes": ["Only the nearest neighbours are listed, so longer bonds may be left out.", "The remaining notes are on the crystal's structure and ground state.", "r²SCAN puts Cu's and Ag's filled d levels too high, so such a compound's gap is typically 0.6 to 1.1 eV too narrow, and can close."], "caution": "Some of these results are doubtful; see the notes after them.", "structure": {"cell": {"a": 5.627, "c": 11.701}, "sites": [["Ag", "4d", 0, 0.5, 0.25], ["Hg", "2a", 0, 0, 0], ["Ge", "2b", 0, 0, 0.5], ["S", "8i", 0.2232, 0.2232, 0.3837]], "relaxed_in": "r²SCAN", "starting_structure": "a calculated one from the Alexandria database"}, "values": {"host_band_gap_eV": 1.23, "stable_charges": null, "transition_levels": [{"charges": "+2/0", "above_valence_band_eV": 0.59, "below_conduction_band_eV": 0.64}], "formation_energy_with_fermi_level_at_valence_band_top_eV": {"+2": 0.14, "+1": 1.13, "0": 1.32}, "formation_energy_with_fermi_level_in_mid_gap_eV": 1.32, "growth_for_these_energies": {"favours_the_defect": "most", "chemical_potentials_from_elements_at_0_K_eV": {"S": -0.48}, "in_equilibrium_with": ["elemental Hg", "solid HgS from the Materials Project"]}, "opposite_growth": {"chemical_potentials_from_elements_at_0_K_eV": {"S": 0.0}, "in_equilibrium_with": ["elemental S"], "adds_to_formation_energy_eV": 0.48}, "capture_of_a_carrier": {"charge_before": 1, "captures": "hole", "zero_phonon_line_eV": 0.99, "relaxation_energy_eV": 0.49, "mean_phonon_energy_meV": 18, "huang_rhys_factor": 27.7, "classical_barrier_to_nonradiative_capture_eV": 0.13, "emission_peak_if_radiative_eV": 0.5, "emission_width_at_300_K_eV": 0.38}}, "ground_state": {"method": "r²SCAN", "program": "our DFT code", "energy_above_hull_meV_per_atom": 11, "magnetic_order": "none"}, "notes_on_the_results": {"notes": ["Charges from +2 to 0 were calculated, in a supercell of 48 atoms whose images lie 10.6 Å apart. There, at one mean-value k-point, away from Γ, VASP relaxed seven defect structures with PBEsol, and then, with r²SCAN, the best at each charge that the defect held. A relaxation stops, often at its first step in the second functional, once it is predicted to gain under 4 meV more in the first or 8 meV in the second, and that gain is counted. One that runs out of steps may have up to 50 meV left. The size correction (after Kumagai and Oba) uses a static permittivity of 10.2 to 15.4 by axis, from our DFT code's perturbation theory with r²SCAN. That functional gives this crystal a direct gap of only 0.55 eV, so the permittivity is a rough one, from a coarse k-mesh that avoids the points of high symmetry.", "Aligned by the mean electrostatic potential, HSE06's valence-band top lies 0.46 eV below r²SCAN's, and its conduction-band bottom 0.23 eV above r²SCAN's, whose gap is 0.54 eV with the supercell's settings. These values leave out spin–orbit coupling, which narrows the ground state's gap by 0.03 eV. Unless it is said below, a deep level stays put while those edges move, so its depth changes by that edge's shift.", "The level (+2/0) takes more than one electron at once (negative U), and there the charge +1 lies 0.40 eV higher.", "At a charge of +2, its nearest Ge (at first 2.24 Å away) moves about 0.75 Å outwards, its 2 nearest Ag (at first 2.54 Å away) move about 0.7 Å outwards, and its nearest Hg (at first 2.59 Å away) moves about 0.65 Å outwards. At a charge of 0, its nearest Ge (at first 2.24 Å away) moves about 0.45 Å inwards, its 2 nearest Ag (at first 2.54 Å away) move about 0.65 Å outwards, and its nearest Hg (at first 2.59 Å away) moves about 0.65 Å outwards.", "These energies put the crystal 2 meV per atom above its competing phases of other formulas, which is within the functional's error, so it is taken as level with them, which narrows the chemical potentials' range or fixes them.", "At a charge of +1 the defect can capture a hole from the valence-band top, which frees 0.99 eV. The atoms then move, by 9.1 amu^½ Å in mass-weighted distance, and give 0.49 eV to phonons, so the emission peaks at 0.50 eV. By the forces that set off that motion, the phonons' mean energy is 18 meV, and so the Huang–Rhys factor is 28. That makes the band 0.22 eV wide at half its height in the cold, and 0.38 eV at 300 K. The two states' parabolas cross 0.13 eV up, which is the classical barrier to capture without light. Any error in HSE06's gap passes into these energies. This capture is at the level (+2/+1), 0.99 eV above the valence-band top and 0.24 eV below the conduction-band bottom. That isn't among the levels above, since the state at a charge of +1 misses being stable by 0.40 eV where it comes nearest. In that state, with one unpaired electron and 68% of the atoms' spin on one Ge and three S, one Ge atom nearby moves 1.4 Å away from the site, and then has 3 S at 2.28 Å. Stiff modes rule the phonons' mean energy, so the Huang–Rhys factor is a lower bound. In our tests in GaN, this method's emission peaks were 0.15 to 0.9 eV too low.", "No run was made at a negative charge, since the search stops where PBEsol shows no level of the defect's own for more electrons, so such a state isn't ruled out.", "A separate search, for the crystal's doping limits, found this defect lower, with a formation energy at the valence-band top of 2.34 eV at a charge of −1 and 3.47 eV at −2. So which charges are stable isn't settled, nor is any level or energy that this undercuts.", "These numbers aren't settled, and are only for information. The charges that came out stable are +2 and 0.", "The remaining notes are on the crystal's structure and ground state.", "The crystal lies 11 meV per atom above another structure of this formula, one from the Materials Project in space group Pc."]}, "run_times": {"this_property": ["Our DFT code, HSE06 single point with band energies (8 atoms, 75 k-points, bands at 3 k-points): 53 s on 16 vCPUs (AMD EPYC).", "Our DFT code, r²SCAN single point with band energies (8 atoms, 5×5×5 k-mesh, bands at 4 k-points): 11 s on 4 vCPUs (AMD EPYC).", "Our DFT code, r²SCAN DFPT permittivity and Born charges with their ground state (8 atoms, 75 k-points): 4.5 min on 4 vCPUs (AMD EPYC).", "Our DFT code, r²SCAN DFPT Γ-point phonons with their ground state (8 atoms, 75 k-points): 8.2 min on 16 vCPUs (AMD EPYC).", "pydefect, finite-size charge corrections, 9 runs: 2 to 3 s each on 4 vCPUs, summing to 23 s.", "Its runs, timed or not, include those on the perfect crystal, and any on an element, but not those behind its hull of competing phases."]}}